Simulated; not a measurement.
{"formula": "UGeSe4", "space_group": "P2/m", "property": "refractive index and optical absorption", "method": {"name": "r²SCAN+rVV10 by independent particles, moved to HSE06's gap, without excitons, local fields, phonons or spin–orbit coupling", "program": "dft", "known_error": "In our tests on 54 crystals with direct gaps over 1.2 eV, it missed the refractive index measured below the gap by 3% on average, while Abbe numbers were about a quarter too high, and absorption near the edge was often only half the measured."}, "notes": ["The onsets share the error of HSE06's gap. In our three tests on gaps that end in an empty f level, HSE06 without spin–orbit coupling lay 0 to 1.1 eV above the measured optical gap.", "Coordinates of k are in the reciprocal axes of the conventional cell.", "The remaining notes are on the crystal's structure and ground state.", "The ground state's two gaps alone don't show whether spin–orbit coupling has inverted the bands.", "With spin–orbit coupling a gap in r²SCAN+rVV10 is usually too narrow, unless the bands are inverted, so it needn't be nearer the real one than the gap without."], "caution": "Some of these results are doubtful; see the notes after them.", "values": {"refractive_index_at_long_wavelengths": 3.54, "electronic_permittivity": 12.5, "refractive_index_at_589_nm": 3.62, "refractive_index_at_589_nm_by_polarisation": {"nearly perpendicular to the ab plane": 4.02, "at 5° from a": 3.13, "along b": 3.78}, "birefringence_at_long_wavelengths": 1.019, "birefringence_at_589_nm": 0.891, "abbe_number": null, "onset_of_direct_absorption_at_1_per_μm_eV": 0.97, "onset_above_band_gap_eV": 0.16, "onset_of_direct_absorption_at_10_per_μm_eV": 1.4, "direct_absorption_at_589_nm_per_μm": 36, "efficiency_of_an_ideal_solar_cell_0.5_μm_thick_by_direct_absorption_percent": 24.2}, "structure": {"cell": {"a": 5.975, "b": 4.058, "c": 6.851, "beta": 89.93}, "sites": [["U", "1a", 0, 0, 0], ["Ge", "1f", 0, 0.5, 0.5], ["Se", "2m", 0.2425, 0, 0.3179], ["Se", "2n", 0.2462, 0.5, 0.8403]], "relaxed_in": "r²SCAN+rVV10", "starting_structure": "a calculated one from the Alexandria database"}, "ground_state": {"method": "r²SCAN+rVV10", "program": "dft", "energy_above_hull_meV_per_atom": 214, "magnetic_order": "none"}, "notes_on_the_results": {"notes": ["Every transition is moved up by 0.47 eV, which makes the least direct gap 0.91 eV, as in HSE06. The band gap in HSE06 is 0.81 eV, and without phonons nothing is absorbed between the two.", "The transition across r²SCAN+rVV10's least direct gap, at the zone-boundary point k = (0.5, 0.5, 0), is forbidden or nearly so: its Kane energy 2|p|²/m is under 0.01 eV. The first transition at that point whose mean Kane energy is 1 eV or more lies 2.93 eV higher.", "Some polarisation reaches 1 per μm at 0.94 eV, and at 1.05 eV all of them do, a spread of 0.11 eV. The first polarisation lies along b and the last at 29° from a, 90° apart.", "Up to 8 eV, the mean ε₂, smoothed by 0.1 eV, has peaks of 13 at 2.0 eV, 13 at 4.0 eV and 13 at 4.9 eV.", "Light of 589 nm lies above the direct gap, so the index there is the real part of a complex one, which we haven't tested and which can change fast with the wavelength. The mean index doesn't rise from 656 nm to 486, where it is 4.17 and 2.90, so it has no Abbe number.", "Sunlight (AM1.5G) offers 53.8 mA/cm² above the band gap of 0.81 eV, of which a film 500 nm thick on a mirror, with no reflection at its front, absorbs 50.1 by direct transitions. With only the radiative loss of a perfect absorber with that gap, a film's efficiency would be 24.2%. That is as uncertain as the absorption near the edge.", "The shift exceeds the gap that it corrects, so the strength of the absorption near the edge is uncertain. Local fields would lower the index and the absorption most for light polarised perpendicular to its layers. In our tests on four layered semiconductors, that index less the one within the layers was 0.2 to 0.6 too high, so a large birefringence may be half the real one, and a small one many times too small or of the wrong sign. With an empty 5f shell, the real absorption can begin far under HSE06's gap. UO₃'s begins about 1 eV under it (Wei et al., Chem. Sci. 16, 6744, 2025), and uranyl salts absorb from 2.5 eV (Skrodzki et al., Sci. Rep. 8, 11629, 2018), though our HSE06 gives UO₂F₂ a gap of 5.0 eV. If p, d or f levels of uranium form a band edge, spin–orbit coupling mixes them, which can brighten a weak or forbidden transition, though not one that parity forbids, and can shrink the spread between polarisations. r²SCAN+rVV10 misplaces the f levels of uranium, so the transitions from or to them are unreliable.", "Spin–orbit coupling, which is left out, narrows the least direct gap by 0.19 eV, and may move the onsets by as much.", "The remaining notes are on the crystal's structure and ground state.", "In r²SCAN+rVV10, a gap as narrow as this crystal's is often half the real one, or less."]}, "run_times": {"this_property": ["HSE06 single point with band energies (6 atoms, 96 k-points, bands at 6 k-points): 2.5 min on 16 vCPUs (Intel Xeon).", "HSE06 single point (6 atoms, 96 k-points): 1.8 min on 16 vCPUs (Intel Xeon).", "r²SCAN+rVV10 single point with independent-particle optics (6 atoms, 200 k-points, 100-point k-mesh for the optics, 89 bands, k·p interpolation between the k-points): 57 s on 4 vCPUs (Intel Xeon).", "r²SCAN+rVV10 single point with independent-particle optics (6 atoms, 200 k-points, 1 k-point for the optics, 21 empty bands): 44 s on 4 vCPUs (Intel Xeon).", "Together these used 76 vCPU-minutes."]}}